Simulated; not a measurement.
{"formula": "NiGaCrO4", "space_group": "Imma", "property": "Bader charges", "method": {"name": "r²SCAN+U (U = 2.4 eV on Ni and 1 eV on Cr), with Bader's analysis of the density", "program": "our DFT code", "known_error": "In our tests on over 100 crystals, our DFT code's and VASP's mean charges of an element differed by 0.01 e in the median, and by about 0.3 e at most, in perchlorates, where our DFT code's match a calculation with all the electrons."}, "notes": ["A Bader charge is not an oxidation state: in a salt it's usually smaller, and in an alloy it also counts how the atoms share the space.", "Our own script averages the atoms' charges, and gives any maximum of the density on a bond between two like atoms of a non-metal or metalloid to those atoms.", "The remaining notes are on the crystal's structure and ground state.", "In our tests on oxides, the gap in r²SCAN with a U missed measured ones by 0.5 eV on average, and was about as often too wide as too narrow.", "r²SCAN+U can choose the wrong magnetic order, or give one to a crystal that really has none."], "caution": "The crystal's structure or ground state is in some doubt; see the notes after the results.", "structure": {"cell": {"a": 5.81, "b": 5.868, "c": 8.302}, "sites": [["Ni", "4c", 0.25, 0.25, 0.25], ["Ga", "4e", 0, 0.25, 0.6323], ["Cr", "4a", 0, 0, 0], ["O", "8h", 0, 0.0069, 0.2386], ["O", "8i", 0.2362, 0.25, -0.0003]], "relaxed_in": "r²SCAN+U (U = 2.4 eV on Ni and 1 eV on Cr)", "starting_structure": "a calculated one from the Alexandria database"}, "values": {"mean_charges_e": {"Ni": 1.32, "Ga": 1.93, "Cr": 1.88, "O": -1.28}, "mean_basin_volumes_Å3": {"Ni": 8.3, "Ga": 8.8, "Cr": 7.5, "O": 11.5}}, "ground_state": {"method": "r²SCAN+U", "program": "our DFT code", "energy_above_hull_meV_per_atom": 5, "magnetic_order": "antiferromagnetic"}, "notes_on_the_results": {"notes": ["The remaining notes are on the crystal's structure and ground state.", "The crystal lies 5 meV per atom above another structure of this formula, one from OQMD in space group P4_122."]}, "run_times": {"this_property": ["Our DFT code, r²SCAN+U single point with Bader charges (28 atoms, 150 k-points, spin-polarised): 1.7 min on 16 vCPUs (AMD EPYC)."]}}